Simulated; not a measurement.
{"formula": "RbRhH4", "space_group": "P-1", "property": "refractive index and optical absorption", "method": {"name": "r²SCAN by independent particles, moved to HSE06's gap, without excitons, local fields, phonons or spin–orbit coupling", "program": "dft", "known_error": "In our tests on 54 crystals with direct gaps over 1.2 eV, it missed the refractive index measured below the gap by 3% on average, while Abbe numbers were about a quarter too high, and absorption near the edge was often only half the measured."}, "notes": ["The onsets share the error of HSE06's gap. In our tests on 13 compounds of Ru, Rh or Os without moments, to which it gave under 2.3 eV, HSE06's gap was always wider than the measured one, by 0.35 eV on average.", "Coordinates of k are in the reciprocal axes of the conventional cell.", "The remaining notes are on the crystal's structure and ground state.", "The gap in r²SCAN is typically 20 to 30% too narrow, by our tests."], "caution": "The crystal's structure or ground state is in some doubt; see the notes after the results.", "values": {"refractive_index_at_long_wavelengths": 2.06, "electronic_permittivity": 4.24, "refractive_index_at_589_nm": 2.32, "refractive_index_at_589_nm_by_polarisation": {"at 20° from b": 1.85, "at 47° from c": 1.93, "along a": 3.0}, "birefringence_at_long_wavelengths": 0.629, "birefringence_at_589_nm": 1.147, "abbe_number": null, "onset_of_direct_absorption_at_1_per_μm_eV": 2.49, "onset_above_band_gap_eV": 0.09, "onset_of_direct_absorption_at_10_per_μm_eV": 2.55, "direct_absorption_at_589_nm_per_μm": 0, "efficiency_of_an_ideal_solar_cell_0.5_μm_thick_by_direct_absorption_percent": 12.3}, "structure": {"cell": {"a": 4.764, "b": 6.026, "c": 6.759, "alpha": 111.77, "beta": 110.56, "gamma": 91.23}, "sites": [["Rb", "2i", 0.0835, 0.1788, 0.3424], ["Rh", "2i", 0.3014, 0.5878, 0.0971], ["H", "2i", -0.0215, 0.7041, 0.0309], ["H", "2i", 0.2675, 0.6624, 0.3359], ["H", "2i", 0.3701, 0.5239, 0.8233], ["H", "2i", 0.481, 0.1613, 0.7871]], "relaxed_in": "r²SCAN", "starting_structure": "a calculated one from the Alexandria database"}, "ground_state": {"method": "r²SCAN", "program": "dft", "energy_above_hull_meV_per_atom": 27, "magnetic_order": "none"}, "notes_on_the_results": {"notes": ["Every transition is moved up by 1.13 eV, which makes the least direct gap 2.49 eV, as in HSE06. The band gap in HSE06 is 2.40 eV, and without phonons nothing is absorbed between the two.", "The transition across r²SCAN's least direct gap, at a point near k = (0.35, −0.45, 0.18), is weak: its Kane energy 2|p|²/m is 0.60 eV, as a mean over polarisations. The first transition at that point whose mean Kane energy is 1 eV or more lies 2.38 eV higher. But absorption is strong just above that gap, so the transition across the least direct gap doesn't describe the edge.", "Some polarisation reaches 1 per μm at 2.49 eV, and at 3.78 eV all of them do, a spread of 1.29 eV. The first polarisation lies along a and the last at 6° from b, 84° apart.", "Up to 9 eV, the mean ε₂, smoothed by 0.1 eV, has peaks of 6.1 at 2.8 eV, 3.5 at 5.1 eV, 3.0 at 6.3 eV and 3.7 at 8.5 eV.", "The mean index rises by 0.7522 from 656 to 486 nm, for an Abbe number of 1.8, which doesn't count, since the crystal absorbs at or near those wavelengths.", "Sunlight (AM1.5G) offers 7.5 mA/cm² above the band gap of 2.40 eV, of which a film 500 nm thick on a mirror, with no reflection at its front, absorbs 6.4 by direct transitions. With only the radiative loss of a perfect absorber with that gap, a film's efficiency would be 12.3%.", "The remaining notes are on the crystal's structure and ground state.", "The crystal's relaxation moved far from the starting structure."]}, "run_times": {"this_property": ["HSE06 single point with band energies (12 atoms, 96 k-points, bands at 6 k-points): 13 s on 16 vCPUs (AMD EPYC).", "r²SCAN single point with independent-particle optics (12 atoms, 96 k-points, 48-point k-mesh for the optics, 77 bands, k·p interpolation between the k-points): 73 s on 4 vCPUs (Intel Xeon).", "r²SCAN single point with independent-particle optics (12 atoms, 96 k-points, 1 k-point for the optics, 26 empty bands): 15 s on 4 vCPUs (Intel Xeon).", "Together these used 9.3 vCPU-minutes."]}}